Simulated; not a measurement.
{"material": "amorphous Mg₁O₀.₈₆N₀.₁ on Si", "family": "amorphous insulators on silicon, germanium and other cubic channels", "design": {"channel": "Si", "host": "Mg", "guest": null, "share": 0.3, "nitrogen": 0.1}, "what": "one periodic stack of amorphous Mg₁O₀.₈₆N₀.₁ and Si(001), with two interfaces", "formula": "Mg76N8O80Si88", "method": "A stack is periodic, with two abrupt interfaces on Si(001), and has no native oxide, interlayer, hydrogen or fixed charge. The insulator has just enough extra anions to take the electrons of the faces' cut bonds. The insulator was melted and quenched between the faces by the learned potential PET-MAD, with every mass set to 25 u, under restraints that keep the channel whole, its back bonds free of anions, the anions apart and the film unpolarised. Then r²SCAN relaxed it for up to about eight steps at one k-point, with the channel's inner planes held, and lined up the two sides by the potentials at their atoms. The insulator's edges are medians over 6 cells of the glass alone, which PET-MAD quenched and r²SCAN relaxed. They are from PBE0 with 1/ε∞ of exact exchange, in one snapshot of PET-MAD's zero-point and 300 K vibrations. The channel's edges are HSE06's at r²SCAN's lattice, with the valence edge raised as spin–orbit coupling raises r²SCAN's. The code is our DFT code, but for the channel's lattice and spin–orbit shift and the glass's ε∞, which are VASP's.", "check_against_measurements": {"summary": "This method failed its check, against internal photoemission from one group on 12 channels and photoemission from seven groups on silicon. Between channels, a change in the insulator's conduction edge over the channel's valence edge was 0.68 eV off (root mean square), where 0.5 was allowed and predicting no change gives 0.70. A change of insulator was 0.69 eV off for electrons, against 0.64, and 0.87 for holes, against 0.92. Without silica, both were about twice as far off as predicting no change. Against internal photoemission, the conduction edges of insulators other than silica lay 0.5 eV too low on silicon, on average, and 0.5 eV too high on germanium. Barriers for holes were 0.7 eV too high on average, and Al₂O₃'s and HfO₂'s on silicon 0.9 to 2.3 eV too high. Nine of the alloy channels weren't compared, SiGe among them. The channel's gap, which the barrier for electrons subtracts, is unchecked, as are the density, the permittivity and the bonds.", "properties": {}}, "caveats": ["The potential feels no long-range field, and it sets where the ions near the interface end up, and so the interface's dipole. Melting eight pairs again in r²SCAN moved their mean barriers by up to 0.7 eV, and the standard errors leave that out.", "A stack has a gap if r²SCAN gives it over 0.3 eV at its one k-point. The others are averaged in, and the mean is unsound if they are the majority.", "By our own rule, a cell is partly crystallised if its cations' strongest Bragg peak is over half a perfect crystal's. Glassy ones have 0.15 to 0.4 of it, and some lie between.", "The hybrid's gaps of these glasses can miss those of real films by about 2 eV either way. Silica's is 9.9 eV against a measured 8.9 (Afanas'ev and Stesmans, 2000)."], "against_photoemission": "This very pair wasn't compared. In the check's MgO on Si, the insulator's conduction edge over the channel's valence edge is 0.80 eV below one group's measured value, and the barrier for holes is 0.31 eV above what follows from that group's gap of the insulator. Nitrogen moves the valence edge, and this design may miss by another amount.", "this_stack": {"electron_barrier_ev": 0.694, "hole_barrier_ev": 2.375, "r2scan_gap_at_one_k_point_ev": 1.183}, "mean_of_all_stacks": {"electron_barrier_ev": 0.842, "hole_barrier_ev": 2.226, "percent_with_a_gap": 100.0}, "partly_crystallised": false, "strongest_bragg_peak_of_the_cations": 0.323, "mean_atom_of_the_channel_faces": {"bonds_to_insulator_anions": 2.0, "bonds_to_insulator_cations": 0.188, "bonds_along_the_face": 0.0, "share_with_under_four_bonds": 0.0}, "largest_force_left_ev_angstrom": 0.126, "quench_ps": 14.7, "structure_from_learned_potential": {"lattice_angstrom": [[10.88, 0.0, 0.0], [0.0, 10.88, 0.0], [0.0, 0.0, 31.814]], "sites_fractional": [["Si", 0.9733, 0.9912, 0.4287], ["Si", 0.28, 0.2688, 0.4235], ["Si", 0.996, 0.4736, 0.425], ["Si", 0.2634, 0.7721, 0.4281], ["Si", 0.477, 0.975, 0.4259], ["Si", 0.7776, 0.2744, 0.4303], ["Si", 0.4908, 0.4842, 0.4265], ["Si", 0.7868, 0.774, 0.4351], ["Si", 0.1305, 0.3672, 0.3816], ["Si", 0.3799, 0.1204, 0.3827], ["Si", 0.1201, 0.8812, 0.3866], ["Si", 0.3783, 0.6304, 0.3865], ["Si", 0.6302, 0.3736, 0.3857], ["Si", 0.8694, 0.1272, 0.3847], ["Si", 0.6323, 0.8674, 0.3893], ["Si", 0.8799, 0.626, 0.3885], ["Si", 0.998, 0.2462, 0.3413], ["Si", 0.2461, 0.0002, 0.3419], ["Si", 0.0021, 0.7496, 0.3434], ["Si", 0.2531, 0.5042, 0.3423], ["Si", 0.5052, 0.2498, 0.3418], ["Si", 0.7449, 0.999, 0.3434], ["Si", 0.5042, 0.752, 0.3432], ["Si", 0.753, 0.5039, 0.3435], ["Si", 0.125, 0.125, 0.2992], ["Si", 0.375, 0.375, 0.2992], ["Si", 0.125, 0.625, 0.2992], ["Si", 0.375, 0.875, 0.2992], ["Si", 0.625, 0.125, 0.2992], ["Si", 0.875, 0.375, 0.2992], ["Si", 0.625, 0.625, 0.2992], ["Si", 0.875, 0.875, 0.2992], ["Si", 0.0, 0.0, 0.2565], ["Si", 0.25, 0.25, 0.2565], ["Si", 0.0, 0.5, 0.2565], ["Si", 0.25, 0.75, 0.2565], ["Si", 0.5, 0.0, 0.2565], ["Si", 0.75, 0.25, 0.2565], ["Si", 0.5, 0.5, 0.2565], ["Si", 0.75, 0.75, 0.2565], ["Si", 0.125, 0.375, 0.2137], ["Si", 0.375, 0.125, 0.2137], ["Si", 0.125, 0.875, 0.2137], ["Si", 0.375, 0.625, 0.2137], ["Si", 0.625, 0.375, 0.2137], ["Si", 0.875, 0.125, 0.2137], ["Si", 0.625, 0.875, 0.2137], ["Si", 0.875, 0.625, 0.2137], ["Si", 0.0, 0.25, 0.171], ["Si", 0.25, 0.0, 0.171], ["Si", 0.0, 0.75, 0.171], ["Si", 0.25, 0.5, 0.171], ["Si", 0.5, 0.25, 0.171], ["Si", 0.75, 0.0, 0.171], ["Si", 0.5, 0.75, 0.171], ["Si", 0.75, 0.5, 0.171], ["Si", 0.125, 0.125, 0.1282], ["Si", 0.375, 0.375, 0.1282], ["Si", 0.125, 0.625, 0.1282], ["Si", 0.375, 0.875, 0.1282], ["Si", 0.625, 0.125, 0.1282], ["Si", 0.875, 0.375, 0.1282], ["Si", 0.625, 0.625, 0.1282], ["Si", 0.875, 0.875, 0.1282], ["Si", 0.0039, 0.0005, 0.0826], ["Si", 0.2497, 0.2502, 0.086], ["Si", 0.9954, 0.5023, 0.0848], ["Si", 0.2473, 0.7549, 0.0842], ["Si", 0.4998, 0.0016, 0.0844], ["Si", 0.7516, 0.2511, 0.0825], ["Si", 0.5005, 0.5009, 0.0849], ["Si", 0.7485, 0.7498, 0.087], ["Si", 0.1253, 0.3782, 0.0438], ["Si", 0.3713, 0.1253, 0.0419], ["Si", 0.1326, 0.8774, 0.0368], ["Si", 0.3761, 0.6323, 0.0431], ["Si", 0.6263, 0.3816, 0.0396], ["Si", 0.8821, 0.1296, 0.0387], ["Si", 0.6319, 0.8772, 0.0436], ["Si", 0.8629, 0.624, 0.0424], ["Si", 0.0368, 0.2338, 0.9969], ["Si", 0.24, 0.029, 0.9913], ["Si", 0.9766, 0.7624, 0.0018], ["Si", 0.2667, 0.4911, 0.0024], ["Si", 0.4719, 0.2771, 0.0024], ["Si", 0.7749, 0.9782, 0.9989], ["Si", 0.5176, 0.7412, 0.0016], ["Si", 0.7226, 0.5264, 0.9924], ["O", 0.246, 0.244, 0.4731], ["Mg", 0.947, 0.0567, 0.8396], ["O", 0.6847, 0.5505, 0.7224], ["O", 0.1875, 0.7697, 0.8882], ["O", 0.8736, 0.6983, 0.6452], ["Mg", 0.0263, 0.7811, 0.7718], ["O", 0.0688, 0.2025, 0.8402], ["O", 0.9946, 0.3368, 0.5457], ["O", 0.5632, 0.3067, 0.7436], ["N", 0.78, 0.4881, 0.9458], ["O", 0.5659, 0.1005, 0.6632], ["Mg", 0.5574, 0.1462, 0.5976], ["Mg", 0.2005, 0.8972, 0.6734], ["Mg", 0.7041, 0.1576, 0.7519], ["O", 0.1318, 0.7387, 0.6492], ["N", 0.1344, 0.1317, 0.976], ["Mg", 0.4506, 0.4672, 0.8413], ["Mg", 0.4859, 0.2393, 0.6907], ["Mg", 0.7437, 0.3867, 0.7389], ["Mg", 0.8273, 0.36, 0.576], ["Mg", 0.8185, 0.5576, 0.6771], ["N", 0.1698, 0.0005, 0.6225], ["O", 0.5054, 0.2159, 0.5347], ["Mg", 0.7191, 0.961, 0.7939], ["O", 0.842, 0.1526, 0.7946], ["Mg", 0.7214, 0.7869, 0.8555], ["O", 0.3005, 0.2234, 0.7938], ["Mg", 0.3588, 0.4366, 0.6616], ["Mg", 0.1289, 0.5649, 0.6781], ["Mg", 0.7281, 0.7973, 0.7283], ["Mg", 0.198, 0.0856, 0.8151], ["O", 0.7564, 0.5892, 0.8547], ["O", 0.5186, 0.4727, 0.5535], ["Mg", 0.2158, 0.1885, 0.6456], ["Mg", 0.0329, 0.8311, 0.9113], ["O", 0.0007, 0.5842, 0.5574], ["O", 0.0354, 0.2198, 0.6387], ["Mg", 0.3328, 0.8618, 0.9048], ["O", 0.2684, 0.9928, 0.5235], ["Mg", 0.6561, 0.4253, 0.8829], ["O", 0.3152, 0.997, 0.9468], ["Mg", 0.229, 0.4309, 0.483], ["Mg", 0.4949, 0.6891, 0.6753], ["Mg", 0.5858, 0.8588, 0.5583], ["O", 0.7471, 0.7141, 0.4799], ["Mg", 0.9245, 0.5401, 0.8352], ["O", 0.7715, 0.983, 0.8515], ["O", 0.2157, 0.4964, 0.6296], ["O", 0.5598, 0.5017, 0.4707], ["Mg", 0.2073, 0.3269, 0.8382], ["O", 0.1174, 0.4171, 0.7795], ["Mg", 0.7092, 0.5951, 0.7902], ["Mg", 0.9635, 0.0441, 0.7465], ["Mg", 0.4873, 0.7287, 0.8127], ["O", 0.3713, 0.3869, 0.9891], ["Mg", 0.4948, 0.9358, 0.6562], ["Mg", 0.3079, 0.0279, 0.5825], ["Mg", 0.7401, 0.0619, 0.6778], ["O", 0.6126, 0.6341, 0.9808], ["O", 0.886, 0.8761, 0.9857], ["O", 0.3722, 0.8737, 0.4419], ["O", 0.0063, 0.011, 0.898], ["Mg", 0.5275, 0.6635, 0.9161], ["O", 0.2484, 0.7325, 0.5649], ["O", 0.0129, 0.8369, 0.5395], ["Mg", 0.6325, 0.6203, 0.5146], ["O", 0.7137, 0.9802, 0.5377], ["O", 0.2726, 0.4958, 0.8459], ["Mg", 0.1504, 0.5995, 0.8748], ["O", 0.0055, 0.317, 0.9541], ["Mg", 0.2836, 0.6731, 0.6243], ["O", 0.2701, 0.472, 0.5386], ["O", 0.9937, 0.5068, 0.8918], ["O", 0.2711, 0.2186, 0.5852], ["Mg", 0.6152, 0.3729, 0.5141], ["Mg", 0.3369, 0.8266, 0.513], ["O", 0.0658, 0.5118, 0.4695], ["Mg", 0.6343, 0.1042, 0.5047], ["O", 0.5172, 0.3503, 0.6395], ["N", 0.7835, 0.2433, 0.6992], ["Mg", 0.365, 0.1293, 0.5008], ["O", 0.3643, 0.3968, 0.4356], ["O", 0.4573, 0.6305, 0.6181], ["O", 0.53, 0.561, 0.7977], ["O", 0.8885, 0.7147, 0.7383], ["O", 0.4818, 0.9756, 0.5936], ["O", 0.3067, 0.2727, 0.6903], ["O", 0.7635, 0.4724, 0.5318], ["O", 0.0486, 0.2034, 0.7373], ["O", 0.0378, 0.936, 0.7022], ["Mg", 0.0843, 0.9864, 0.5159], ["O", 0.6298, 0.8157, 0.6735], ["Mg", 0.1093, 0.1618, 0.9104], ["Mg", 0.4794, 0.2342, 0.7936], ["Mg", 0.3848, 0.1415, 0.9138], ["Mg", 0.0811, 0.1987, 0.5789], ["Mg", 0.945, 0.2051, 0.5], ["Mg", 0.7583, 0.8212, 0.629], ["O", 0.896, 0.3682, 0.4462], ["O", 0.4976, 0.2342, 0.9542], ["O", 0.493, 0.4972, 0.9007], ["O", 0.0113, 0.6884, 0.958], ["O", 0.9715, 0.0947, 0.5476], ["N", 0.7105, 0.0156, 0.9532], ["Mg", 0.851, 0.6253, 0.9118], ["Mg", 0.4845, 0.9839, 0.8421], ["O", 0.5043, 0.05, 0.469], ["O", 0.9754, 0.475, 0.6935], ["O", 0.8585, 0.7925, 0.8969], ["O", 0.7307, 0.7482, 0.5712], ["Mg", 0.5137, 0.4932, 0.7411], ["O", 0.7611, 0.4713, 0.6229], ["Mg", 0.5708, 0.9274, 0.9244], ["O", 0.5384, 0.0814, 0.8897], ["O", 0.3139, 0.7401, 0.7919], ["Mg", 0.9907, 0.5394, 0.7508], ["O", 0.2657, 0.2636, 0.8964], ["Mg", 0.6785, 0.1678, 0.8458], ["Mg", 0.3482, 0.4067, 0.9237], ["O", 0.4674, 0.7958, 0.9563], ["O", 0.6699, 0.7837, 0.7908], ["Mg", 0.8334, 0.8419, 0.5195], ["O", 0.7416, 0.2306, 0.479], ["O", 0.7706, 0.9829, 0.7346], ["Mg", 0.9642, 0.292, 0.6895], ["Mg", 0.8208, 0.0657, 0.5781], ["Mg", 0.3054, 0.7186, 0.7303], ["O", 0.3048, 0.9783, 0.8497], ["N", 0.8806, 0.8879, 0.4518], ["Mg", 0.5806, 0.5015, 0.6087], ["Mg", 0.9852, 0.768, 0.6868], ["Mg", 0.8349, 0.9665, 0.9098], ["O", 0.2201, 0.7301, 0.475], ["N", 0.5246, 0.8091, 0.8725], ["Mg", 0.2108, 0.5745, 0.791], ["Mg", 0.8486, 0.6199, 0.5888], ["O", 0.8577, 0.4521, 0.7847], ["O", 0.8367, 0.9848, 0.6329], ["Mg", 0.1098, 0.8332, 0.5934], ["O", 0.728, 0.2174, 0.5924], ["N", 0.3809, 0.5651, 0.7065], ["Mg", 0.9316, 0.4826, 0.512], ["O", 0.4905, 0.7405, 0.5255], ["O", 0.2211, 0.5192, 0.9535], ["O", 0.1288, 0.6643, 0.7337], ["Mg", 0.9742, 0.2862, 0.7893], ["O", 0.0328, 0.0803, 0.4649], ["Mg", 0.6999, 0.3079, 0.647], ["Mg", 0.0042, 0.0391, 0.6499], ["Mg", 0.3866, 0.3443, 0.562], ["Mg", 0.0421, 0.5037, 0.9534], ["Mg", 0.1093, 0.6904, 0.5228], ["Mg", 0.6477, 0.1726, 0.9309], ["Mg", 0.1276, 0.4686, 0.5769], ["Mg", 0.2042, 0.8353, 0.8299], ["O", 0.065, 0.9484, 0.7987], ["Mg", 0.8787, 0.3594, 0.9165], ["O", 0.0587, 0.6564, 0.8181], ["O", 0.5808, 0.0807, 0.7972], ["O", 0.3659, 0.8325, 0.6841], ["O", 0.752, 0.2656, 0.8921], ["Mg", 0.3961, 0.6088, 0.5547], ["O", 0.5606, 0.3221, 0.839], ["Mg", 0.2087, 0.288, 0.7442]]}, "structure_after_r2scan": {"lattice_angstrom": [[10.88, 0.0, 0.0], [0.0, 10.88, 0.0], [0.0, 0.0, 31.814]], "sites_fractional": [["Si", 0.9729, 0.9902, 0.4289], ["Si", 0.2787, 0.2669, 0.4238], ["Si", 0.9945, 0.4738, 0.425], ["Si", 0.2633, 0.7693, 0.4278], ["Si", 0.4755, 0.9728, 0.4256], ["Si", 0.7763, 0.2735, 0.4301], ["Si", 0.4892, 0.4821, 0.4269], ["Si", 0.7863, 0.7722, 0.4352], ["Si", 0.1295, 0.3665, 0.382], ["Si", 0.379, 0.1186, 0.3827], ["Si", 0.1197, 0.88, 0.3872], ["Si", 0.378, 0.6287, 0.3867], ["Si", 0.6286, 0.3731, 0.3859], ["Si", 0.8693, 0.126, 0.3849], ["Si", 0.6323, 0.8664, 0.3898], ["Si", 0.8794, 0.6258, 0.3886], ["Si", 0.9969, 0.2457, 0.3412], ["Si", 0.2451, 0.9985, 0.3417], ["Si", 0.0018, 0.7493, 0.3431], ["Si", 0.2529, 0.503, 0.3423], ["Si", 0.5043, 0.2488, 0.3418], ["Si", 0.7444, 0.9982, 0.3431], ["Si", 0.5035, 0.7517, 0.3432], ["Si", 0.7526, 0.5031, 0.3434], ["Si", 0.125, 0.125, 0.2992], ["Si", 0.375, 0.375, 0.2992], ["Si", 0.125, 0.625, 0.2992], ["Si", 0.375, 0.875, 0.2992], ["Si", 0.625, 0.125, 0.2992], ["Si", 0.875, 0.375, 0.2992], ["Si", 0.625, 0.625, 0.2992], ["Si", 0.875, 0.875, 0.2992], ["Si", 0.0, 0.0, 0.2565], ["Si", 0.25, 0.25, 0.2565], ["Si", 0.0, 0.5, 0.2565], ["Si", 0.25, 0.75, 0.2565], ["Si", 0.5, 0.0, 0.2565], ["Si", 0.75, 0.25, 0.2565], ["Si", 0.5, 0.5, 0.2565], ["Si", 0.75, 0.75, 0.2565], ["Si", 0.125, 0.375, 0.2137], ["Si", 0.375, 0.125, 0.2137], ["Si", 0.125, 0.875, 0.2137], ["Si", 0.375, 0.625, 0.2137], ["Si", 0.625, 0.375, 0.2137], ["Si", 0.875, 0.125, 0.2137], ["Si", 0.625, 0.875, 0.2137], ["Si", 0.875, 0.625, 0.2137], ["Si", 0.0, 0.25, 0.171], ["Si", 0.25, 0.0, 0.171], ["Si", 0.0, 0.75, 0.171], ["Si", 0.25, 0.5, 0.171], ["Si", 0.5, 0.25, 0.171], ["Si", 0.75, 0.0, 0.171], ["Si", 0.5, 0.75, 0.171], ["Si", 0.75, 0.5, 0.171], ["Si", 0.125, 0.125, 0.1282], ["Si", 0.375, 0.375, 0.1282], ["Si", 0.125, 0.625, 0.1282], ["Si", 0.375, 0.875, 0.1282], ["Si", 0.625, 0.125, 0.1282], ["Si", 0.875, 0.375, 0.1282], ["Si", 0.625, 0.625, 0.1282], ["Si", 0.875, 0.875, 0.1282], ["Si", 0.0035, 0.0002, 0.0827], ["Si", 0.2502, 0.2498, 0.0861], ["Si", 0.9951, 0.502, 0.0851], ["Si", 0.2468, 0.7547, 0.0847], ["Si", 0.4993, 0.0015, 0.0849], ["Si", 0.7516, 0.2504, 0.083], ["Si", 0.5004, 0.4998, 0.0852], ["Si", 0.748, 0.7496, 0.0872], ["Si", 0.1232, 0.3769, 0.0442], ["Si", 0.3707, 0.1234, 0.0419], ["Si", 0.1316, 0.8756, 0.0368], ["Si", 0.3746, 0.6307, 0.044], ["Si", 0.6259, 0.3795, 0.04], ["Si", 0.8799, 0.1287, 0.0387], ["Si", 0.6296, 0.8766, 0.0442], ["Si", 0.8611, 0.6211, 0.0428], ["Si", 0.0355, 0.232, 0.9976], ["Si", 0.239, 0.0267, 0.992], ["Si", 0.974, 0.7603, 0.0029], ["Si", 0.2654, 0.4892, 0.0033], ["Si", 0.4706, 0.2762, 0.003], ["Si", 0.7726, 0.9757, 0.9998], ["Si", 0.5165, 0.7383, 0.0029], ["Si", 0.7206, 0.5241, 0.9932], ["O", 0.2444, 0.2405, 0.4735], ["Mg", 0.9404, 0.0558, 0.8405], ["O", 0.6786, 0.5447, 0.723], ["O", 0.1829, 0.7669, 0.8893], ["O", 0.8688, 0.6939, 0.6464], ["Mg", 0.0191, 0.7769, 0.7733], ["O", 0.0634, 0.1998, 0.8413], ["O", 0.9893, 0.3319, 0.5462], ["O", 0.557, 0.3027, 0.7451], ["N", 0.7755, 0.4848, 0.9463], ["O", 0.562, 0.096, 0.6641], ["Mg", 0.5531, 0.1409, 0.5976], ["Mg", 0.1971, 0.8893, 0.6733], ["Mg", 0.6999, 0.1534, 0.753], ["O", 0.1307, 0.7299, 0.6499], ["N", 0.1329, 0.1292, 0.9774], ["Mg", 0.4463, 0.4643, 0.8423], ["Mg", 0.4816, 0.2341, 0.6921], ["Mg", 0.7372, 0.3817, 0.74], ["Mg", 0.8221, 0.3552, 0.5766], ["Mg", 0.8144, 0.5521, 0.6779], ["N", 0.1658, 0.9928, 0.6225], ["O", 0.5021, 0.2103, 0.535], ["Mg", 0.7119, 0.9559, 0.7947], ["O", 0.8307, 0.157, 0.7977], ["Mg", 0.7169, 0.7831, 0.8564], ["O", 0.2948, 0.2199, 0.795], ["Mg", 0.3537, 0.4285, 0.6624], ["Mg", 0.1329, 0.5572, 0.6808], ["Mg", 0.7238, 0.7932, 0.7289], ["Mg", 0.1923, 0.0829, 0.8168], ["O", 0.7513, 0.5865, 0.8556], ["O", 0.5121, 0.4649, 0.5548], ["Mg", 0.2113, 0.1812, 0.6463], ["Mg", 0.0295, 0.8298, 0.9127], ["O", 0.996, 0.5793, 0.5579], ["O", 0.031, 0.2127, 0.6397], ["Mg", 0.3286, 0.8582, 0.9055], ["O", 0.2651, 0.9878, 0.524], ["Mg", 0.6515, 0.4223, 0.8845], ["O", 0.3133, 0.9947, 0.9474], ["Mg", 0.2228, 0.4281, 0.4831], ["Mg", 0.4855, 0.6851, 0.6757], ["Mg", 0.582, 0.8545, 0.5584], ["O", 0.7476, 0.7109, 0.4802], ["Mg", 0.9192, 0.5383, 0.8362], ["O", 0.7671, 0.9777, 0.8518], ["O", 0.2098, 0.486, 0.63], ["O", 0.5569, 0.4988, 0.4715], ["Mg", 0.2012, 0.3245, 0.8389], ["O", 0.1128, 0.4139, 0.7805], ["Mg", 0.7031, 0.5908, 0.7908], ["Mg", 0.9629, 0.0368, 0.7465], ["Mg", 0.4826, 0.725, 0.814], ["O", 0.3701, 0.3857, 0.9899], ["Mg", 0.4904, 0.9318, 0.6574], ["Mg", 0.304, 0.0223, 0.583], ["Mg", 0.7369, 0.0584, 0.6788], ["O", 0.6118, 0.6326, 0.9819], ["O", 0.8828, 0.8735, 0.9873], ["O", 0.3714, 0.8712, 0.4423], ["O", 0.0019, 0.0093, 0.899], ["Mg", 0.5243, 0.6615, 0.9172], ["O", 0.244, 0.7252, 0.5644], ["O", 0.0095, 0.8312, 0.5394], ["Mg", 0.6319, 0.6187, 0.5144], ["O", 0.7092, 0.9763, 0.5381], ["O", 0.2676, 0.4926, 0.8474], ["Mg", 0.1456, 0.5969, 0.876], ["O", 0.0031, 0.3131, 0.9543], ["Mg", 0.2756, 0.6598, 0.6226], ["O", 0.2639, 0.467, 0.5388], ["O", 0.9897, 0.5037, 0.8928], ["O", 0.2671, 0.2133, 0.5861], ["Mg", 0.61, 0.3699, 0.5148], ["Mg", 0.3333, 0.8214, 0.513], ["O", 0.0606, 0.5108, 0.4704], ["Mg", 0.633, 0.1008, 0.5044], ["O", 0.5143, 0.3476, 0.6421], ["N", 0.7791, 0.2388, 0.7003], ["Mg", 0.3621, 0.1233, 0.5006], ["O", 0.3625, 0.3957, 0.4368], ["O", 0.4512, 0.6254, 0.6186], ["O", 0.5237, 0.5577, 0.7982], ["O", 0.8827, 0.7091, 0.7398], ["O", 0.4782, 0.9701, 0.5943], ["O", 0.3015, 0.2647, 0.6914], ["O", 0.758, 0.4682, 0.5328], ["O", 0.0427, 0.1982, 0.7388], ["O", 0.0348, 0.9289, 0.7024], ["Mg", 0.0807, 0.9812, 0.5163], ["O", 0.6239, 0.8102, 0.6744], ["Mg", 0.1045, 0.1604, 0.9119], ["Mg", 0.4739, 0.2303, 0.7951], ["Mg", 0.3825, 0.1403, 0.9149], ["Mg", 0.0766, 0.1931, 0.5796], ["Mg", 0.9395, 0.199, 0.5007], ["Mg", 0.7528, 0.8157, 0.63], ["O", 0.8912, 0.3709, 0.445], ["O", 0.4963, 0.2341, 0.9546], ["O", 0.4886, 0.4961, 0.9016], ["O", 0.0076, 0.6865, 0.9589], ["O", 0.967, 0.0884, 0.5485], ["N", 0.7073, 0.0119, 0.954], ["Mg", 0.8482, 0.6229, 0.9132], ["Mg", 0.4798, 0.9806, 0.8434], ["O", 0.5025, 0.0475, 0.4689], ["O", 0.9734, 0.4705, 0.6945], ["O", 0.8557, 0.7892, 0.8975], ["O", 0.7261, 0.7437, 0.5719], ["Mg", 0.506, 0.4898, 0.7416], ["O", 0.757, 0.4662, 0.6236], ["Mg", 0.5653, 0.925, 0.9257], ["O", 0.5346, 0.078, 0.8907], ["O", 0.3089, 0.7361, 0.7936], ["Mg", 0.9855, 0.5356, 0.7516], ["O", 0.2616, 0.261, 0.8974], ["Mg", 0.6778, 0.1667, 0.8454], ["Mg", 0.344, 0.405, 0.9241], ["O", 0.4638, 0.7924, 0.9579], ["O", 0.6639, 0.7793, 0.7913], ["Mg", 0.8309, 0.8393, 0.5193], ["O", 0.7438, 0.2259, 0.479], ["O", 0.7685, 0.9792, 0.736], ["Mg", 0.9596, 0.2865, 0.6904], ["Mg", 0.8156, 0.0605, 0.5789], ["Mg", 0.2998, 0.7159, 0.732], ["O", 0.2998, 0.9741, 0.8503], ["N", 0.879, 0.8869, 0.4517], ["Mg", 0.575, 0.4961, 0.6097], ["Mg", 0.9838, 0.7584, 0.6881], ["Mg", 0.8304, 0.963, 0.9102], ["O", 0.2185, 0.7259, 0.4746], ["N", 0.5201, 0.8061, 0.8737], ["Mg", 0.2054, 0.5711, 0.7922], ["Mg", 0.8444, 0.6156, 0.5896], ["O", 0.8525, 0.4492, 0.7855], ["O", 0.8314, 0.9795, 0.6337], ["Mg", 0.1063, 0.8256, 0.5935], ["O", 0.7234, 0.2126, 0.5932], ["N", 0.3693, 0.5603, 0.7071], ["Mg", 0.9252, 0.4786, 0.5123], ["O", 0.4876, 0.7359, 0.5256], ["O", 0.2186, 0.5174, 0.9545], ["O", 0.1227, 0.6618, 0.7353], ["Mg", 0.9685, 0.2829, 0.7904], ["O", 0.0312, 0.0779, 0.4658], ["Mg", 0.6956, 0.3026, 0.6481], ["Mg", 0.0002, 0.0312, 0.6499], ["Mg", 0.3799, 0.3381, 0.5613], ["Mg", 0.0394, 0.5012, 0.9547], ["Mg", 0.1045, 0.6842, 0.522], ["Mg", 0.6452, 0.1691, 0.9313], ["Mg", 0.121, 0.4617, 0.577], ["Mg", 0.1983, 0.8314, 0.8309], ["O", 0.0584, 0.9459, 0.7993], ["Mg", 0.876, 0.357, 0.9168], ["O", 0.0539, 0.6541, 0.8196], ["O", 0.5745, 0.0761, 0.798], ["O", 0.3626, 0.833, 0.6875], ["O", 0.7495, 0.2619, 0.8927], ["Mg", 0.3933, 0.6032, 0.5539], ["O", 0.5556, 0.3188, 0.8403], ["Mg", 0.2031, 0.2827, 0.7452]]}, "definitions": "The barrier for holes is the channel's valence edge less the insulator's, and that for electrons is the insulator's conduction edge less the channel's. By our own rule, the glass's valence edge passes over one filled level for every 20 anions, which in oxides usually puts it 0.2 to 0.7 eV under the highest, and with nitrogen can put it further. Its conduction edge passes over up to as many empty levels that are spread over fewer than ten atoms.", "run_times": ["r²SCAN and HSE06 on the channel's crystal in our DFT code (8 atoms): 26 s on 16 vCPUs (Intel Xeon).", "melt, quench and vibrations of the glass with PET-MAD, 6 runs (133 atoms): 2,557 to 3,021 s each on 4 vCPUs (AMD EPYC).", "r²SCAN relaxation of the glass in our DFT code, 6 runs (133 atoms): 213 to 528 s each on 16 vCPUs (AMD EPYC).", "levels of the glass in our DFT code, once with HSE06 and twice with dielectric-dependent PBE0, 6 runs (133 atoms): 305 to 602 s each on 16 vCPUs (AMD EPYC).", "melt and quench of the insulator on the channel with PET-MAD, 10 runs (252 atoms): 583 to 1,284 s each on 16 vCPUs (AMD EPYC, Intel Xeon).", "r²SCAN relaxation of the stack in our DFT code, 10 runs (252 atoms): 87 to 250 s each on 16 vCPUs (AMD EPYC, Intel Xeon)."]}